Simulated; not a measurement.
{"formula": "Bi1.8As0.2Te3", "space_group": "R-3m", "property": "random alloy", "of": {"alloy": "(Bi1-xAsx)2Te3", "x": 0.1}, "method": {"name": "r²SCAN+rVV10 on a special quasirandom cell of 75 atoms, at 0 K and without the entropy of mixing; the gap is HSE06's without spin–orbit coupling, self-consistent on one k-point, plus what a dense mesh adds in the end members, and with degenerate band edges averaged", "program": "The DFT code, and icet 4.0 for the arrangement", "known_error": "In our tests on 56 compounds of Tl, Pb or Bi, HSE06 without spin–orbit coupling missed the measured gap by 0.5 eV on average, and was usually too wide."}, "notes": ["A point with no name holds a band edge of an end member, and in the alloy may lie on a valley's slope.", "In our tests two codes' mixing energies differed by up to 1.3 meV per atom, which here would be 0.04 eV in the interaction parameter.", "The cell holds only 3 As atoms, so it is a rough stand-in for a random alloy, above all for the bowing.", "The distances are means over each shared site's 6 nearest atoms.", "The formation energy is relative to grey As, rhombohedral Bi and trigonal Te.", "Our list of phases has no other structure of this formula, so none was compared.", "Coordinates of k are in the reciprocal axes of the conventional cell."], "values": {"band_gap_eV": 0.84, "band_gap_with_spin_orbit_eV": null, "gap_type": "direct", "valence_top_at": "Γ", "conduction_bottom_at": "Γ", "gaps_to_the_conduction_edge_at_other_points_eV": {"near k = (0, 0.1, 1.18)": 1.01, "zone-boundary point k = (0.5, 0, 0.5)": 1.14, "near k = (0.13, 0.13, 0)": 1.22}, "bowing_at_this_x_eV": 0.28, "end_members_gaps_in_this_structure_eV": {"Bi2Te3": 0.86, "As2Te3": 0.52}, "mixing_energy_meV_per_atom": 5.9, "interaction_parameter_eV_per_shared_site": 0.165, "formation_energy_eV_per_atom": -0.237, "density_g_per_cm3": 7.46, "volume_Å3_per_atom": 34.47, "volume_above_vegards_law_percent": 0.4, "mean_nearest_neighbour_distances_Å": {"Bi–Te": 3.15, "As–Te": 3.0}}, "structure": {"cell": {"a": 4.363, "c": 31.364}, "sites": [[{"Bi": 0.9, "As": 0.1}, "6c", 0, 0, 0.3981], ["Te", "3a", 0, 0, 0], ["Te", "6c", 0, 0, 0.2145]], "relaxed_in": "r²SCAN+rVV10", "starting_structure": "one between the relaxed Bi2Te3 and As2Te3, both begun in the structure of Bi2Te3, which is a measured one from the Crystallography Open Database"}, "ground_state": {"method": "r²SCAN+rVV10", "program": "dft", "energy_above_hull_meV_per_atom": 6}, "notes_on_the_results": {"notes": ["The gap with spin–orbit coupling has no value, since an end member's gap in r²SCAN+rVV10 is too narrow for the coupling's change to be told.", "The bowing is of the gap at Γ, which is 0.86 eV in Bi2Te3 and 0.97 in As2Te3.", "The structure is the supercell's average, in Bi2Te3's symmetry, and the atoms lie up to 0.32 Å from its sites. A learned potential took the relaxation's first steps, and DFT finished it."]}, "run_times": {"this_property": ["r²SCAN+rVV10 single point, 7 runs (5 atoms): from 10 s (100 k-points) to 25 s (100 k-points, spin-polarised) on 4 vCPUs, summing to 2.1 min.", "r²SCAN+rVV10 relaxation, 7 runs (5 atoms): from 28 s (64 k-points, 5 steps) to 67 s (121 k-points, 10 steps) on 4 vCPUs, summing to 5.2 min.", "r²SCAN+rVV10 relaxation, 3 runs: from 18 s (5 atoms, 338 k-points, 6 steps) to 54 min (75 atoms, 2×2×2 k-mesh, 8 steps) on 16 vCPUs, summing to 55 min.", "r²SCAN+rVV10 single point with band energies, 8 runs (5 atoms): from 8 s (144 k-points, bands at 23 k-points) to 20 s (144 k-points, bands at 94 k-points) on 4 vCPUs, summing to 2.0 min.", "r²SCAN+rVV10 single point with band energies (75 atoms, 1 k-point, bands at 13 k-points): 16 min on 16 vCPUs (Intel Xeon).", "r²SCAN+rVV10+SOC single point with band energies, 3 runs (5 atoms): from 28 s (100 k-points, bands at 6 k-points) to 45 s (15 k-points, bands at 8 k-points) on 4 vCPUs (Intel Xeon), summing to 1.8 min.", "r²SCAN+rVV10+SOC single point with band energies (5 atoms, 100 k-points, with a search for the band edges): 66 s on 16 vCPUs (Intel Xeon).", "The learned potential PET-MAD, first guess at the structure, which DFT may not use (5 atoms): 10 s on 4 vCPUs (Intel Xeon).", "The learned potential PET-MAD, relaxations of the shaken end members, with the choice of their supercell (75 atoms): 31 s on 4 vCPUs (Intel Xeon).", "HSE06 single point with band energies, 4 runs (5 atoms, bands at 8 k-points): from 76 s (100 k-points) to 2.0 min (15 k-points) on 16 vCPUs (Intel Xeon), summing to 6.2 min.", "icet and the learned potential PET-MAD, search for a special quasirandom structure, and its relaxation to start DFT from (75 atoms): 43 s on 4 vCPUs (Intel Xeon).", "HSE06 single point with unfolded bands (75 atoms, 1 k-point, bands at 4 k-points): 25 min on 32 vCPUs (AMD EPYC).", "HSE06 single point with unfolded bands (75 atoms, 1 k-point, bands at 1 k-point): 40 min on 60 vCPUs (Intel Xeon).", "Together these used 75 vCPU-hours.", "Of these, the runs added for a random alloy's supercell used 75 vCPU-hours.", "Its runs, timed or not, include those on its pure end members."]}}